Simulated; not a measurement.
{"formula": "Ru2I3Br3", "space_group": "Pm", "property": "relaxed structure and formation energy", "method": {"name": "r²SCAN+rVV10", "program": "dft", "known_error": "On crystals of molecules or chains in our tests, it missed measured formation enthalpies by 0.07 eV per atom and volumes by 3% on average. Its competing phases and elements may have used any of our builds. Put on one zero, their energies agreed within 0.13 meV per atom in nine of ten, but about one magnetic run in fifty ended in another state."}, "notes": ["A learned potential took the relaxation's first steps, and DFT finished it. No distortion of lower symmetry was looked for, except any that an order of spins or orbitals brings, so the crystal may be unstable against one.", "The hull is built from a list of measured and predicted phases of these elements, in the same method. Most of those were relaxed by a learned potential and then loosely by DFT, which in a few left the potential's cell as it was.", "In our tests the cohesive energies of 22 transition metals missed by 0.4 eV per atom on average, and a compound carries its elements' errors in proportion.", "A label such as I1 counts that element's sites, in the structure's order.", "The formation energy is relative to hcp Ru, solid I₂ and solid Br₂.", "Our list of phases has no other structure of this formula, so none was compared."], "caution": "Some of these results are doubtful; see the notes after them.", "values": {"formation_energy_eV_per_atom": -0.269, "energy_above_hull_meV_per_atom": 6, "cohesive_energy_eV_per_atom": 3.04, "band_gap_eV": 0.0, "states_at_fermi_level_per_eV_per_atom": 0.18, "unenhanced_sommerfeld_coefficient_mJ_per_K2_per_mol_of_atoms": 0.42, "density_g_per_cm3": 5.73, "volume_Å3_per_atom": 29.81, "magnetic_order": "none", "formation_energy_with_spin_orbit_eV_per_atom": -0.265, "band_gap_with_spin_orbit_eV": 0.0, "states_at_fermi_level_with_spin_orbit_per_eV_per_atom": null, "dimensions_of_bonding": 1, "is_polar": true, "nearest_neighbours_Å": {"Ru–Br": 2.47, "Ru–I": 2.65}, "neighbours": {"Ru": "3 Br (1 at 2.47, 1 at 2.50 and 1 at 2.55 Å), 3 I (1 at 2.65, 1 at 2.69 and 1 at 2.71 Å) and 1 Ru at 2.70 Å [RuBr₃I₃ octahedron, angles 84 to 96°]", "I1, I2 and I3": "2 Ru at 2.65 to 2.71 Å (61 to 76° apart)", "Br1, Br2 and Br3": "2 Ru at 2.47 to 2.55 Å (65 to 81° apart)"}, "lowest_mixture_of_other_formulas": [{"formula": "RuBr3", "space_group": "Pmmn", "share_of_atoms": 0.5, "formation_energy_eV_per_atom": -0.405, "structure_is_from": "the Materials Project"}, {"formula": "RuI3", "space_group": "R-3", "share_of_atoms": 0.5, "formation_energy_eV_per_atom": -0.144, "structure_is_from": "Alexandria"}], "energy_above_that_mixture_meV_per_atom": 6}, "structure": {"cell": {"a": 6.656, "b": 6.01, "c": 6.795, "beta": 118.68}, "sites": [["Ru", "2c", 0, 0.2755, 0], ["I", "1a", 0.0133, 0, 0.6938], ["I", "1a", 0.3177, 0, 0.3097], ["I", "1b", 0.6612, 0.5, 0.675], ["Br", "1a", 0.7128, 0, 0.0067], ["Br", "1b", 0.3099, 0.5, 0.9981], ["Br", "1b", 0.9828, 0.5, 0.3014]], "relaxed_in": "r²SCAN+rVV10", "before_relaxation": {"source": "a calculated one from the Open Quantum Materials Database", "space_group": "Pm", "cell": {"a": 6.893, "b": 6.041, "c": 7.041, "beta": 118.77}, "sites": [["Ru", "2c", 0, 0.2581, 0], ["I", "1a", 0.0097, 0, 0.6972], ["I", "1a", 0.3119, 0, 0.3075], ["I", "1b", 0.6765, 0.5, 0.6907], ["Br", "1a", 0.715, 0, 0.0073], ["Br", "1b", 0.2943, 0.5, 0.9987], ["Br", "1b", 0.9873, 0.5, 0.2881]]}}, "notes_on_the_results": {"notes": ["The values with spin–orbit coupling rest on a further run, with no atom moved. All the others leave it out. The states vary steeply with energy near the Fermi level, so their average can be far from the density at that level itself.", "The states at the Fermi level are averaged over about 0.1 eV. Its bands overlap so little that this average may be what gives it most of them, so they and the Sommerfeld coefficient are only rough.", "Through its 3 I and 3 Br, Ru shares faces with 2 Ru.", "The strongest bonds, judged by their lengths, form chains, and the shortest contact between those is I–I at 3.87 Å.", "No lower state came from starting with parallel or opposed spins. The first, coarse run had moments, which died in the relaxation.", "It has no gap, as the valence and conduction bands overlap, by at least 0.03 eV.", "With spin–orbit coupling any gap is at most 0.03 eV.", "Its bands, in r²SCAN+rVV10, touch or overlap only slightly, and that functional can close a real gap."]}, "run_times": {"relaxation_and_ground_state": ["The learned potential PET-MAD, first guess at the structure, which DFT may not use (8 atoms): 15 s on 4 vCPUs (AMD EPYC).", "r²SCAN+rVV10 single point, 6 runs (8 atoms): from 8 s (150 k-points, light settings) to 49 s (40 k-points, spin-polarised) on 4 vCPUs, summing to 2.3 min.", "r²SCAN+rVV10 single point, 8 runs (spin-polarised, light settings): from 6 s (8 atoms, 120 k-points) to 36 s (16 atoms, 64 k-points) on 16 vCPUs, summing to 2.2 min.", "r²SCAN+rVV10 relaxation, 3 runs (8 atoms): from 19 s (360 k-points, 2 steps) to 34 s (144 k-points, spin-polarised, 8 steps) on 16 vCPUs, summing to 80 s.", "r²SCAN+rVV10 single point with band energies, 3 runs (8 atoms, 192 k-points): from 6 s (bands at 44 k-points) to 33 s (bands at 281 k-points) on 16 vCPUs, summing to 46 s.", "r²SCAN+rVV10 single point with density of states (8 atoms, 96 k-points, 768-point k-mesh for the density of states): 22 s on 16 vCPUs (Intel Xeon).", "r²SCAN+rVV10+SOC single point with density of states (8 atoms, 96 k-points, 768-point k-mesh for the density of states): 2.8 min on 16 vCPUs (Intel Xeon).", "r²SCAN+rVV10+SOC single point with band energies (8 atoms, 96 k-points, bands at 15 k-points): 28 s on 16 vCPUs (Intel Xeon).", "Together these used 2.3 vCPU-hours."]}}